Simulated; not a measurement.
{"formula": "SrCaCuS3", "space_group": "Cmcm", "property": "band gap", "method": {"name": "HSE06, without phonons or spin–orbit coupling", "program": "dft", "known_error": "In our tests on 44 magnetic insulators of 3d metals, HSE06 missed the measured gap, mostly an edge of absorption, by 0.7 eV on average, and was usually too wide."}, "notes": ["Whether the gap is direct is judged in the zone of the magnetic cell, which is twice as large as the crystal's primitive cell and folds its bands.", "The remaining notes are on the crystal's structure and ground state.", "r²SCAN can give a metal moments that are too large, or that the real one lacks, and can choose the wrong order."], "caution": "The crystal's structure or ground state is in some doubt; see the notes after the results.", "values": {"band_gap_eV": 0.36, "gap_type": "indirect", "least_direct_gap_eV": 0.82, "sizes_of_the_largest_moments_within_atomic_spheres_μB": {"Cu": 0.39, "S": 0.14}}, "structure": {"cell": {"a": 3.978, "b": 13.066, "c": 10.45}, "sites": [["Sr", "4c", 0, 0.2501, 0.25], ["Ca", "4a", 0, 0, 0], ["Cu", "4c", 0, 0.5232, 0.25], ["S", "4c", 0, 0.9243, 0.25], ["S", "8f", 0, 0.3631, 0.5846]], "relaxed_in": "r²SCAN", "starting_structure": "a calculated one from the Alexandria database"}, "ground_state": {"method": "r²SCAN", "program": "dft", "energy_above_hull_meV_per_atom": 108, "band_gap_eV": 0.0, "magnetic_order": "antiferromagnetic", "kind_of_order_is_decided_in_this_method": false}, "notes_on_the_results": {"notes": ["The remaining notes are on the crystal's structure and ground state.", "The magnetic order is undecided, since the lowest states are too close to rank with confidence.", "In its magnetic order, a distortion strains the crystal by up to 0.4% and shifts atoms by up to 0.02 Å, which is averaged out in the structure that is given."]}, "run_times": {"this_property": ["HSE06 single point with band energies, 2 runs (24 atoms, 20 k-points, spin-polarised): 62 s (bands at 5 k-points) and 65 s (bands at 7 k-points) on 32 vCPUs (AMD EPYC).", "PBEsol+U single point (24 atoms, 12 k-points, spin-polarised): 18 s on 4 vCPUs (AMD EPYC).", "HSE06 single point (24 atoms, 20 k-points, spin-polarised): 42 s on 32 vCPUs (AMD EPYC).", "Together these used 91 vCPU-minutes."]}}